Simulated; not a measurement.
{"formula": "Nd3Ga5O12", "space_group": "Ia-3d", "property": "band gap", "method": {"name": "HSE06, without phonons or spin–orbit coupling", "program": "our DFT code", "known_error": "In our tests on crystals other than halides to which it gave 4 to 6 eV, HSE06 missed 14 measured band gaps by 0.4 eV on average, nearly always too narrow, and 28 edges of absorption by as much, either way."}, "notes": ["Real 4f levels can lie within the gap, and absorb light below it.", "The remaining notes are on the crystal's structure and ground state.", "Nd is calculated as trivalent, with its 4f electrons held in the core, so their moment and levels are left out. Its PAW file is pslibrary's, regenerated with an added f projector that was set by agreement with VASP."], "values": {"band_gap_eV": 4.97, "gap_type": "direct", "valence_top_at": "Γ", "conduction_bottom_at": "Γ", "least_direct_gap_eV": 4.97}, "structure": {"cell": {"a": 12.53}, "sites": [["Nd", "24c", 0.125, 0, 0.25], ["Ga", "16a", 0, 0, 0], ["Ga", "24d", 0.375, 0, 0.25], ["O", "96h", 0.0304, 0.0519, 0.6483]], "relaxed_in": "r²SCAN", "starting_structure": "a calculated one from the Materials Project"}, "ground_state": {"method": "r²SCAN", "program": "our DFT code", "energy_above_hull_meV_per_atom": 0, "band_gap_eV": 3.88, "magnetic_order_without_4f_moments": "none"}, "run_times": {"this_property": ["Our DFT code, HSE06 single point (80 atoms, 2×2×2 k-mesh): 5.5 min on 32 vCPUs (Intel Xeon)."]}}